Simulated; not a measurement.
{"formula": "CaO", "space_group": "Fm-3m", "property": "point defect", "of": {"defect": "F on O's site"}, "method": {"name": "DD-RSH-CAM supercell at one k-point, with the atoms held where r²SCAN left them after a search in PBEsol, and corrected for its size", "program": "VASP 6.6.1, with our DFT code for the band gap and the permittivities, and pydefect 0.10.1 for the correction", "known_error": "Seventeen donors' levels were 0.19 eV from measured ones on average, but the six deeper than 0.1 eV were 0.4 off and the worst 1.7."}, "notes": ["Charges from +1 to −1 were calculated, in a supercell of 54 atoms whose images lie 10.2 Å apart. There, at one mean-value k-point, away from Γ, VASP relaxed seven defect structures with PBEsol, and then, with r²SCAN, the best at each charge that the defect held. A relaxation stops, often at its first step in the second functional, once it is predicted to gain under 4 meV more in the first or 8 meV in the second, and that gain is counted. One that runs out of steps may have up to 50 meV left. The size correction (after Kumagai and Oba) uses a static permittivity of 14.0.", "A DX centre isn't ruled out, since the search has missed that deep state of charge −1 in other such donors. Only the nearest neighbours are listed, so longer bonds may be left out.", "The remaining notes are on the crystal's structure and ground state.", "The gap in r²SCAN is typically 20 to 30% too narrow, by our tests."], "caution": "Some of these results are doubtful; see the notes after them.", "structure": {"cell": {"a": 4.795}, "sites": [["Ca", "4a", 0, 0, 0], ["O", "4b", 0.5, 0.5, 0.5]], "relaxed_in": "r²SCAN", "starting_structure": "a measured one from the Crystallography Open Database"}, "values": {"host_band_gap_eV": 7.06, "stable_charges": [1, 0], "further_charges_may_be_stable": true, "transition_levels": [{"charges": "+1/0", "above_valence_band_eV": 7.02, "below_conduction_band_eV": 0.04, "kind": "shallow donor"}]}, "ground_state": {"method": "r²SCAN", "program": "our DFT code", "energy_above_hull_meV_per_atom": 0, "magnetic_order": "none"}, "notes_on_the_results": {"notes": ["VASP then ran DD-RSH-CAM on two of the defect's structures and on the perfect cell, with the atoms held. Those are the states that were stable in r²SCAN or might become so, and the hybrid hasn't tested any other charge. The valence-band top is the perfect cell's highest level, moved by r²SCAN's step from its k-point to the true top, and the gap of 7.1 eV is DD-RSH-CAM's by our DFT code. DD-RSH-CAM's share of exact exchange falls from 100% at short range to 28% at long range, which is the inverse of the crystal's electronic permittivity, and is half way between at 0.3 Å.", "As the Fermi level rises through the gap, the defect's charge goes from +1 to 0. (+1/0) is shallow: no deeper state of its electron was found, and a hydrogen-like model with a calculated band mass of 0.56 free-electron masses binds it by roughly 0.039 eV. No negative state was found to be stable in the gap.", "Counting from the valence-band top, the study from r²SCAN's energies, in HSE06's gap of 5.3 eV, has (+1/0) shallow, about 0.039 eV from the conduction-band bottom by a hydrogen-like model.", "At a charge of +1, it has 6 Ca at 2.48 Å, where O had 6 Ca at 2.40 Å.", "In DD-RSH-CAM some of the charge is in a band at a charge of 0, so that state is left out.", "These further numbers aren't settled. A state at a charge of 0 isn't counted, since some of the charge is in a band. If it is counted, then by DD-RSH-CAM's own states, at +1 and 0, (+1/0) lies 0.23 eV below the conduction-band bottom. The energy of so spread an electron depends on the cell. At its one k-point, the perfect crystal's lowest empty level lies 0.52 eV above the conduction-band bottom, and the electron gains up to 0.56 eV by exchange with itself.", "A shallow level's depth isn't the hybrid's own, since the model takes its mass and permittivity from the study in r²SCAN. In our tests on nine oxides of Zn, Cd or main-group metals, DD-RSH-CAM's gap was always wider than the measured one, by 0.7 eV on average. So this gap may be too wide, and levels may lie nearer one edge or both than is given."]}, "run_times": {"this_property": ["Our DFT code, r²SCAN DFPT permittivity and Born charges with their ground state (2 atoms, 7×7×7 k-mesh, 7×7×7 k-mesh for the density and further k-points of its own for the field's response): 5 s on 4 vCPUs (AMD EPYC).", "Our DFT code, RPA@r²SCAN dielectric matrix at one q-point with its ground state (2 atoms, 16 k-points, 247 empty bands, 150 eV screening cutoff): 2 s on 4 vCPUs (AMD EPYC).", "Our DFT code, DD-RSH-CAM single point (2 atoms, 6×6×6 k-mesh): 3 s on 16 vCPUs (Intel Xeon).", "Our DFT code, r²SCAN single point (2 atoms, 7×7×7 k-mesh): 4 s on 4 vCPUs (Intel Xeon).", "Our DFT code, HSE06 single point (2 atoms, 6×6×6 k-mesh): 2 s on 16 vCPUs (Intel Xeon).", "Our DFT code, r²SCAN single point with band energies (2 atoms, 9×9×9 k-mesh, bands at 4 k-points): 4 s on 4 vCPUs (Intel Xeon).", "Our DFT code, r²SCAN DFPT Γ-point phonons, permittivity and Born charges with their ground state (2 atoms, 7×7×7 k-mesh, 7×7×7 k-mesh for the density and further k-points of its own for the field's response): 7 s on 4 vCPUs (Intel Xeon).", "pydefect, finite-size charge corrections, 7 runs: 2 to 3 s each on 4 vCPUs, summing to 15 s.", "Its runs, timed or not, include those on the perfect crystal, and the semilocal search for the defect's structures."]}}